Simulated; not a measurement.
{"formula": "Zn2GaV3O8", "space_group": "R-3", "property": "orbital make-up of the electronic states", "method": {"name": "r²SCAN+U (U = 1 eV on V), with Löwdin's projections of the states", "program": "our DFT code", "known_error": "In our tests on eleven compounds of Cr to Ni, VASP's U, which acts on other orbitals than our DFT code's, gave the d states 1 to 9 points more of the valence edge, in one made the lowest empty state another band's, and moved the d states' centre up by up to 0.4 eV and the anion's p down by up to 0.6 in the five where those were compared, while another choice of orbitals often changes a share by 10 to 60% of itself."}, "notes": ["Our DFT code projects the states on free atoms' orbitals, made orthogonal by Löwdin's method, and our own script averages over energy, so counts and shares are approximate.", "A shell's centre is the mean energy of the middle 80% of its filled states, over all its element's atoms, and its marks are the means around their 10% and 90% points. Its count includes its share of the bonds, so a formally empty shell has one too.", "What a shell has below the lowest energy that is counted, as in the 2s bands of N, O and F, is left out, so its count can be short.", "In our tests against measurement (in arXiv:1505.05245 and arXiv:2007.11150), r²SCAN put the d states of Zn and Cd 1.6 to 3.2 eV too high.", "Energies are from the valence-band top, and states are counted down to −12 eV, or −17 for Zn 3d and Ga 4s. A shell may have gaps between its marks, so its centre is a mean and needn't be a level. Weight in a distant band can pull a mark far out, and the centre too.", "The U lowers the filled states of the shell that it acts on and raises the empty ones, so these figures depend on its size.", "The shares of the highest filled and the lowest empty state are means over any states that are degenerate with them. Those within 0.3 eV can differ, since a flatter band nearby can outweigh that state.", "The rest of the states lies in shells that aren't named, such as most elements' outer s, or in no orbital, as between the atoms. Most metals' empty p shells aren't projected on, so their neighbours' counts and shares take in part of that weight.", "The remaining notes are on the crystal's structure and ground state.", "In our tests on oxides, the gap in r²SCAN with a U missed measured ones by 0.5 eV on average, and was about as often too wide as too narrow.", "r²SCAN+U can choose the wrong magnetic order, or give one to a crystal that really has none.", "With a U, an order of the d orbitals can distort a crystal far more than it really does."], "caution": "The crystal's structure or ground state is in some doubt; see the notes after the results.", "structure": {"cell": {"a": 5.915, "c": 14.672}, "sites": [["Zn", "6c", 0, 0, 0.3744], ["Ga", "3a", 0, 0, 0], ["V", "9d", 0.5, 0, 0.5], ["O", "6c", 0, 0, 0.2387], ["O", "18f", 0.0298, 0.5068, 0.7513]], "relaxed_in": "r²SCAN+U (U = 1 eV on V)", "starting_structure": "a guess, made by putting other elements into another crystal's structure, and relaxing or resizing it with learned potentials"}, "values": {"filled_shells": {"Zn 3d": {"electrons_per_atom": 9.9, "centre_eV": -5.84, "lower_mark_eV": -6.8, "upper_mark_eV": -3.6}, "Ga 4s": {"electrons_per_atom": 0.5, "centre_eV": -7.14, "lower_mark_eV": -8.2, "upper_mark_eV": -2.6}, "Ga 4p": {"electrons_per_atom": 0.7, "centre_eV": -5.62, "lower_mark_eV": -7.1, "upper_mark_eV": -3.6}, "V 3d": {"electrons_per_atom": 3.1, "centre_eV": -2.25, "lower_mark_eV": -6.1, "upper_mark_eV": -0.1}, "O 2p": {"electrons_per_atom": 5.1, "centre_eV": -4.36, "lower_mark_eV": -6.8, "upper_mark_eV": -2.5}}, "shares_within_0.3_eV_of_the_valence_band_top_percent": {"V 3d": 77, "O 2p": 19, "Ga 4s": 1, "Zn 3d": 1, "the rest": 2}, "shares_within_0.3_eV_of_the_conduction_band_bottom_percent": {"V 3d": 86, "O 2p": 11, "the rest": 2}, "shares_of_the_highest_filled_state_percent": {"V 3d": 76, "O 2p": 19, "Ga 4s": 2, "Zn 3d": 1, "the rest": 2}, "shares_of_the_lowest_empty_state_percent": {"V 3d": 84, "O 2p": 14, "the rest": 2}}, "ground_state": {"method": "r²SCAN+U", "program": "our DFT code", "energy_above_hull_meV_per_atom": 8, "magnetic_order": "antiferromagnetic"}, "notes_on_the_results": {"notes": ["The remaining notes are on the crystal's structure and ground state.", "The crystal's structure is within 0.1 Å of space group R-3m.", "The crystal's relaxation began in space group R-3m with 14 atoms in the primitive cell, and didn't keep that symmetry.", "The electrons with a U may settle in several states, and this is the lowest that a search found in this cell."]}, "run_times": {"this_property": ["Our DFT code, r²SCAN+U single point with density of states (28 atoms, 5×5×5 k-mesh, 11×11×11 k-mesh for the density of states, spin-polarised): 2.1 min on 16 vCPUs (AMD EPYC)."]}}